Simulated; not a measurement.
{"formula": "Ca2SbBr", "space_group": "C2/c", "property": "Bader charges", "method": {"name": "r²SCAN+rVV10, with Bader's analysis of the density", "program": "our DFT code", "known_error": "In our tests on over 100 crystals, our DFT code's and VASP's mean charges of an element differed by 0.01 e in the median, and by about 0.3 e at most, in perchlorates, where our DFT code's match a calculation with all the electrons."}, "notes": ["A Bader charge is not an oxidation state: in a salt it's usually smaller, and in an alloy it also counts how the atoms share the space.", "Our own script averages the atoms' charges, and gives any maximum of the density on a bond between two like atoms of a non-metal or metalloid to those atoms.", "The values leave out spin–orbit coupling.", "The remaining notes are on the crystal's structure and ground state.", "The gap in r²SCAN+rVV10 is typically 20 to 30% too narrow, by our tests."], "structure": {"cell": {"a": 8.818, "b": 17.66, "c": 7.719, "beta": 124.3}, "sites": [["Ca", "8f", 0.2402, 0.0618, 0.2291], ["Ca", "8f", 0.2423, 0.1872, 0.7703], ["Sb", "4e", 0, 0.6824, 0.25], ["Sb", "4e", 0, 0.9425, 0.25], ["Br", "4e", 0, 0.1949, 0.25], ["Br", "4e", 0, 0.4304, 0.25]], "relaxed_in": "r²SCAN+rVV10", "starting_structure": "a calculated one from the Alexandria database"}, "values": {"mean_charges_e": {"Ca": 1.45, "Sb": -2.0, "Br": -0.91}, "mean_basin_volumes_Å3": {"Ca": 15.4, "Sb": 52.4, "Br": 40.9}}, "ground_state": {"method": "r²SCAN+rVV10", "program": "our DFT code", "energy_above_hull_meV_per_atom": 30, "magnetic_order": "none"}, "run_times": {"this_property": ["Our DFT code, r²SCAN+rVV10 single point with Bader charges (16 atoms, 90 k-points): 33 s on 16 vCPUs (Intel Xeon)."]}}